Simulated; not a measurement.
{"formula": "InGaGeF6", "space_group": "P3m1", "property": "spin–orbit splittings at the band edges", "method": {"name": "r²SCAN with spin–orbit coupling", "program": "dft", "known_error": "In our tests on 11 semiconductors with no atom heavier than tellurium, r²SCAN's split-off energies were typically 5% under the measured ones (in Carrier and Wei, arXiv:cond-mat/0403409), while its gaps are usually too narrow, and its spin splittings have had only one test against measurement (Sakano et al., arXiv:1205.3005)."}, "notes": ["The bands, and so the gap, were made self-consistent with spin–orbit coupling, with no atom moved.", "The remaining notes are on the crystal's structure and ground state.", "The gap of a halide in r²SCAN+rVV10 is typically 25 to 35% too narrow, by our tests."], "values": {"r²SCAN_gap_without_the_coupling_eV": 3.6, "r²SCAN_gap_with_the_coupling_eV": 3.58, "valence_top_at": "H", "conduction_bottom_at": "K", "valence_spin_splitting_meV": 2, "conduction_spin_splitting_meV": 18}, "structure": {"cell": {"a": 5.562, "c": 5.482}, "sites": [["In", "1a", 0, 0, 0], ["Ga", "1b", "1/3", "2/3", 0.4904], ["Ge", "1c", "2/3", "1/3", 0.4822], ["F", "3d", 0.1705, 0.8295, 0.3146], ["F", "3d", 0.5025, 0.4975, 0.6935]], "relaxed_in": "r²SCAN+rVV10", "starting_structure": "a calculated one from the Alexandria database"}, "ground_state": {"method": "r²SCAN+rVV10", "program": "dft", "energy_above_hull_meV_per_atom": 180, "magnetic_order": "none"}, "notes_on_the_results": {"notes": ["Without the coupling, neither edge is a threefold level that lies clear of the other bands, so no split-off energy is given.", "Spins at the valence edge: the band's two branches lie 2.4 meV apart. The edge is a valley away from the k-points at which time reversal makes them meet, so it has no linear coefficient.", "Spins at the conduction edge: the band's two branches lie 18 meV apart, with their spins along [0 0 1]. The edge is a valley away from the k-points at which time reversal makes them meet, so it has no linear coefficient. Of such points the band comes nearest to the edge at M, 137 meV higher, near which its branches part by 2αk, with α of 0.09 eV Å roughly across [1 0 −3] and next to nothing along it.", "The remaining notes are on the crystal's structure and ground state.", "The crystal's relaxation began in space group P3 with 9 atoms in the primitive cell, and ended within 0.03 Å of the higher symmetry of space group P3m1."]}, "run_times": {"this_property": ["r²SCAN single point, 2 runs (9 atoms): 6 s (80 k-points) and 16 s (324 k-points) on 4 vCPUs (AMD EPYC).", "r²SCAN single point with band energies, 3 runs (9 atoms, 80 k-points): from 9 s (bands at 21 k-points) to 18 s (bands at 85 k-points) on 4 vCPUs (AMD EPYC), summing to 44 s.", "r²SCAN+SOC single point with band energies (9 atoms, 80 k-points, with a search for the band edges over many further k-points): 18 s on 16 vCPUs (AMD EPYC).", "Together these used 9.2 vCPU-minutes."]}}